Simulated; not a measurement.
{"material": "amorphous Co₆₅Fe₂₃B₆Zr₆", "nominal_atomic_percent": {"B": 6.0, "Co": 65.0, "Fe": 23.0, "Zr": 6.0}, "how_its_cells_were_made": "The learned potential PET-OMat-S 1.0 cooled 4 melts of about 100 atoms (starting temperature 2600 to 2900 K) at 71 to 230 K/ps, with its pressure corrected to DFT's, to 45% of their starting temperature, and then to 300 K in a few ps. VASP, in r²SCAN at one k-point, with collinear spin from a ferromagnetic start, then relaxed each glass's atoms and volume at 0 K. So fast a quench leaves more disorder than a real glass has, and the composition may really crystallise or unmix.", "cell": "Number 3 of 4. One cell's values scatter about the glass's.", "atoms_in_the_cell": {"B": 6, "Co": 64, "Fe": 23, "Zr": 6}, "structure": {"method": "A learned potential's quench, relaxed in r²SCAN by VASP.", "cubic_cell_side_angstrom": 10.484, "positions_angstrom": {"B": [[1.2, 0.2, 3.81], [8.95, 3.55, 9.77], [10.41, 1.83, 6.61], [5.78, 4.86, 7.01], [2.45, 0.04, 0.77], [4.31, 3.98, 6.43]], "Co": [[1.18, 5.73, 7.27], [2.68, 1.13, 9.6], [5.11, 3.08, 8.0], [5.84, 9.61, 0.28], [8.72, 2.82, 6.24], [4.05, 7.8, 4.25], [0.44, 2.14, 4.4], [4.18, 3.27, 4.59], [9.82, 8.7, 1.04], [0.28, 4.07, 5.69], [10.04, 4.31, 8.2], [4.24, 0.82, 0.98], [6.29, 3.32, 3.16], [2.13, 1.32, 2.41], [8.07, 1.58, 2.72], [0.66, 0.7, 8.25], [2.64, 7.16, 6.23], [8.51, 3.48, 4.04], [6.58, 6.68, 7.67], [2.86, 7.47, 2.22], [9.1, 0.77, 4.92], [4.67, 5.86, 5.58], [9.05, 6.48, 1.16], [5.06, 1.03, 9.19], [8.17, 8.43, 7.72], [5.09, 7.98, 1.99], [3.71, 5.43, 7.84], [5.95, 4.26, 0.94], [3.7, 6.05, 0.2], [4.07, 3.05, 2.0], [3.56, 9.77, 2.79], [9.1, 8.7, 5.68], [4.95, 7.6, 9.27], [0.58, 0.72, 0.43], [0.46, 2.66, 9.65], [3.52, 8.82, 0.25], [6.04, 10.06, 2.68], [10.44, 9.06, 3.9], [9.02, 2.0, 8.44], [2.8, 0.98, 4.85], [0.44, 7.04, 5.21], [7.49, 4.13, 7.82], [4.72, 9.88, 5.05], [8.93, 7.21, 3.63], [4.7, 7.97, 6.83], [2.13, 3.55, 3.48], [2.2, 6.12, 4.01], [6.26, 3.17, 5.82], [7.41, 8.1, 1.95], [4.7, 1.38, 6.29], [10.08, 0.49, 2.52], [6.31, 6.59, 0.57], [9.08, 0.09, 7.15], [6.79, 1.33, 4.63], [2.14, 2.98, 0.67], [8.05, 10.22, 1.14], [7.42, 0.37, 9.45], [7.7, 8.21, 10.01], [0.84, 0.17, 5.89], [0.55, 7.11, 2.64], [8.93, 1.74, 0.36], [1.85, 4.97, 9.5], [4.2, 3.22, 10.1], [2.53, 4.65, 5.64]], "Fe": [[1.93, 5.08, 1.75], [6.32, 1.73, 1.2], [10.39, 4.69, 0.39], [8.26, 3.74, 1.44], [1.38, 9.32, 1.99], [9.52, 9.83, 9.41], [7.42, 5.65, 2.65], [1.39, 9.3, 9.71], [5.56, 5.13, 9.24], [0.6, 8.62, 7.16], [2.16, 8.96, 4.73], [6.9, 1.48, 7.38], [5.97, 9.48, 8.16], [0.08, 2.83, 2.07], [6.89, 2.88, 9.68], [6.79, 5.1, 4.91], [4.71, 1.34, 3.45], [7.97, 5.38, 9.81], [10.15, 5.0, 3.33], [2.56, 7.36, 8.68], [1.42, 7.12, 0.44], [6.94, 9.96, 5.98], [8.18, 9.67, 3.54]], "Zr": [[2.28, 2.77, 7.42], [10.09, 6.98, 9.08], [6.54, 7.71, 4.69], [3.15, 10.0, 7.48], [8.91, 5.89, 6.28], [4.59, 5.46, 2.93]]}}, "density": {"method": "The volume that VASP's r²SCAN gave after the learned potential's quench.", "known_error": "Against 31 measured amorphous metals it was 3% high on average, and its root-mean-square error in a change was 9%.", "g_per_cm3": 8.17}}